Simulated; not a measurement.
{"formula": "Sr4Nb2O9", "space_group": "P6_3/m", "property": "core-level shift in X-ray photoemission", "of": {"line": "Sr 3d", "reference": "strontium, in space group 225"}, "method": {"name": "r²SCAN without spin–orbit coupling, with a core electron taken out of one atom in a supercell of 120 atoms, and the valence electrons relaxed (ΔSCF). Our own script subtracts the reference crystal's result", "program": "VASP 6.6.1, with our DFT code and pydefect 0.10.1 for a charged supercell's images", "known_error": "In our tests on 16 lines of oxides with a gap, 11 shifts were 0.4 to 1.5 eV above the measured ones, by 1.1 on average, and the others, which were Ti's and those of the narrow-gap Bi₂O₂Se, were up to 0.8 below them."}, "notes": ["The hole leaves the supercell charged. The screening part includes a correction of +0.44 eV for its periodic images, with the electrons' permittivity of 3.3 to 3.7 that our DFT code gives in r²SCAN.", "Counted from the valence band's top, as the known error's measurements of such crystals are too, a shift tells as much of that top as of the atom's charge. Counted from the Fermi level, as most spectra are, the line would lie higher by up to that top's real distance from the conduction band. The top is r²SCAN's, whose error differs between kinds of state, so a small shift between two crystals with unlike tops may be the functional's.", "The sites of Sr are numbered as the structure lists them, and a value without a site is the mean over its atoms.", "A positive shift is a higher binding energy than the reference's. The initial-state part is from the level's depth in the ground state, and the screening part is positive where the hole is screened less well than in the reference. Satellites, vibrations and surfaces are left out.", "The level's depth is from the crystal's own cell, and the screening part from two runs of the supercell with the same settings, with the hole and without. There the hole's atom is a species of its own, and the others may have softer PAW files.", "The reference was calculated at its measured structure.", "The remaining notes are on the crystal's structure and ground state.", "In a wide-gap oxide of Ti, V, Nb, Ta, Mo or W, the gap in r²SCAN is typically 0 to 15% below the measured edge of absorption, by our tests."], "values": {"binding_energy_from_the_valence_band_top_eV": 131.12, "binding_energy_shift_eV": -3.08, "initial_state_part_eV": -4.86, "screening_part_eV": 1.79, "binding_energy_from_the_valence_band_top_by_site_eV": {"Sr1": 131.61, "Sr2": 130.53, "Sr3": 131.18}, "binding_energy_shift_by_site_eV": {"Sr1": -2.59, "Sr2": -3.67, "Sr3": -3.02}, "initial_state_part_by_site_eV": {"Sr1": -4.39, "Sr2": -5.47, "Sr3": -4.79}, "screening_part_by_site_eV": {"Sr1": 1.8, "Sr2": 1.8, "Sr3": 1.77}, "counted_from": "the valence band's top", "reference_counted_from": "the Fermi level"}, "structure": {"cell": {"a": 5.883, "c": 15.692}, "sites": [["Sr", "2a", 0, 0, 0.25], ["Sr", "2b", 0, 0, 0], ["Sr", "4f", "1/3", "2/3", 0.1389], ["Nb", "4f", "1/3", "2/3", 0.6542], ["O", "6h", 0.448, 0.0374, 0.25], ["O", "12i", 0.0826, 0.3501, 0.6032]], "relaxed_in": "r²SCAN", "starting_structure": "a calculated one from the Materials Project"}, "ground_state": {"method": "r²SCAN", "program": "our DFT code", "energy_above_hull_meV_per_atom": 0, "magnetic_order": "none"}, "notes_on_the_results": {"notes": ["The remaining notes are on the crystal's structure and ground state.", "The crystal's relaxation began in space group P-1 with 30 atoms in the primitive cell, and ended within 0.03 Å of the higher symmetry of space group P6_3/m."]}, "run_times": {"this_property": ["Our DFT code, r²SCAN DFPT permittivity and Born charges with their ground state (30 atoms, 24 k-points, further k-points of its own for the field's response): 42 s on 16 vCPUs (AMD EPYC).", "pydefect, image-charge correction: 1 s on 4 vCPUs (Intel Xeon).", "Its runs, timed or not, include those on its reference."]}}